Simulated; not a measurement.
{"material": "amorphous Ca₀.₇Si₀.₃O₁.₁₁N₀.₁₂ on InP", "family": "amorphous insulators on silicon, germanium and other cubic channels", "design": {"channel": "InP", "host": "Ca", "guest": "Si", "share": 0.3, "nitrogen": 0.1}, "what": "one periodic stack of amorphous Ca₀.₇Si₀.₃O₁.₁₁N₀.₁₂ and InP(001), with two interfaces", "formula": "Ca49In48N10O88P40Si21", "method": "A stack is periodic, with two abrupt interfaces on InP(001), and has no native oxide, interlayer, hydrogen or fixed charge. Both of the channel's faces end in In. The insulator has just enough extra anions to take the electrons of the faces' cut bonds. The insulator was melted and quenched between the faces by the learned potential PET-MAD, with every mass set to 25 u, under restraints that keep the channel whole, its back bonds free of anions, the anions apart and the film unpolarised. Then r²SCAN relaxed it for up to about eight steps at one k-point, with the channel's inner planes held, and lined up the two sides by the potentials at their atoms. The insulator's edges are medians over 6 cells of the glass alone, which PET-MAD quenched and r²SCAN relaxed. They are from PBE0 with 1/ε∞ of exact exchange, in one snapshot of PET-MAD's zero-point and 300 K vibrations. The channel's edges are HSE06's at r²SCAN's lattice, with the valence edge raised as spin–orbit coupling raises r²SCAN's. The code is our DFT code, but for the channel's lattice and spin–orbit shift and the glass's ε∞, which are VASP's.", "check_against_measurements": {"summary": "This method failed its check, against internal photoemission from one group on 12 channels and photoemission from seven groups on silicon. Between channels, a change in the insulator's conduction edge over the channel's valence edge was 0.68 eV off (root mean square), where 0.5 was allowed and predicting no change gives 0.70. A change of insulator was 0.69 eV off for electrons, against 0.64, and 0.87 for holes, against 0.92. Without silica, both were about twice as far off as predicting no change. Against internal photoemission, the conduction edges of insulators other than silica lay 0.5 eV too low on silicon, on average, and 0.5 eV too high on germanium. Barriers for holes were 0.7 eV too high on average, and Al₂O₃'s and HfO₂'s on silicon 0.9 to 2.3 eV too high. Nine of the alloy channels weren't compared, SiGe among them. The channel's gap, which the barrier for electrons subtracts, is unchecked, as are the density, the permittivity and the bonds.", "properties": {}}, "caveats": ["The potential feels no long-range field, and it sets where the ions near the interface end up, and so the interface's dipole. Melting eight pairs again in r²SCAN moved their mean barriers by up to 0.7 eV, and the standard errors leave that out.", "A stack has a gap if r²SCAN gives it over 0.3 eV at its one k-point. The others are averaged in, and the mean is unsound if they are the majority.", "By our own rule, a cell is partly crystallised if its cations' strongest Bragg peak is over half a perfect crystal's. Glassy ones have 0.15 to 0.4 of it, and some lie between.", "The hybrid's gaps of these glasses can miss those of real films by about 2 eV either way. Silica's is 9.9 eV against a measured 8.9 (Afanas'ev and Stesmans, 2000)."], "this_stack": {"electron_barrier_ev": 2.742, "hole_barrier_ev": 0.986, "r2scan_gap_at_one_k_point_ev": 0.905}, "mean_of_all_stacks": {"electron_barrier_ev": 2.645, "hole_barrier_ev": 1.084, "percent_with_a_gap": 90.0}, "partly_crystallised": false, "strongest_bragg_peak_of_the_cations": 0.137, "mean_atom_of_the_channel_faces": {"bonds_to_insulator_anions": 2.062, "bonds_to_insulator_cations": 0.0, "bonds_along_the_face": 0.0, "share_with_under_four_bonds": 0.0}, "largest_force_left_ev_angstrom": 0.626, "quench_ps": 14.1, "structure_from_learned_potential": {"lattice_angstrom": [[11.81, 0.0, 0.0], [0.0, 11.81, 0.0], [0.0, 0.0, 35.111]], "sites_fractional": [["In", 0.9941, 0.9951, 0.4117], ["In", 0.2317, 0.2163, 0.4153], ["In", 0.0107, 0.4906, 0.4222], ["In", 0.233, 0.7348, 0.4232], ["In", 0.5328, 0.0081, 0.417], ["In", 0.7659, 0.232, 0.4393], ["In", 0.5446, 0.5588, 0.4227], ["In", 0.7903, 0.7727, 0.4164], ["P", 0.1288, 0.3682, 0.3779], ["P", 0.3829, 0.1147, 0.3784], ["P", 0.1275, 0.8675, 0.3765], ["P", 0.3802, 0.6304, 0.3817], ["P", 0.6351, 0.3804, 0.3875], ["P", 0.8683, 0.1392, 0.3803], ["P", 0.6384, 0.8723, 0.3758], ["P", 0.887, 0.6182, 0.3787], ["In", 0.9979, 0.2521, 0.336], ["In", 0.2505, 0.9965, 0.3358], ["In", 0.0006, 0.7475, 0.3352], ["In", 0.2558, 0.501, 0.3377], ["In", 0.5073, 0.2595, 0.3395], ["In", 0.7543, 0.0073, 0.3356], ["In", 0.5004, 0.7522, 0.3362], ["In", 0.7495, 0.4985, 0.3385], ["P", 0.125, 0.125, 0.2943], ["P", 0.375, 0.375, 0.2943], ["P", 0.125, 0.625, 0.2943], ["P", 0.375, 0.875, 0.2943], ["P", 0.625, 0.125, 0.2943], ["P", 0.875, 0.375, 0.2943], ["P", 0.625, 0.625, 0.2943], ["P", 0.875, 0.875, 0.2943], ["In", 0.0, 0.0, 0.2523], ["In", 0.25, 0.25, 0.2523], ["In", 0.0, 0.5, 0.2523], ["In", 0.25, 0.75, 0.2523], ["In", 0.5, 0.0, 0.2523], ["In", 0.75, 0.25, 0.2523], ["In", 0.5, 0.5, 0.2523], ["In", 0.75, 0.75, 0.2523], ["P", 0.125, 0.375, 0.2102], ["P", 0.375, 0.125, 0.2102], ["P", 0.125, 0.875, 0.2102], ["P", 0.375, 0.625, 0.2102], ["P", 0.625, 0.375, 0.2102], ["P", 0.875, 0.125, 0.2102], ["P", 0.625, 0.875, 0.2102], ["P", 0.875, 0.625, 0.2102], ["In", 0.0, 0.25, 0.1682], ["In", 0.25, 0.0, 0.1682], ["In", 0.0, 0.75, 0.1682], ["In", 0.25, 0.5, 0.1682], ["In", 0.5, 0.25, 0.1682], ["In", 0.75, 0.0, 0.1682], ["In", 0.5, 0.75, 0.1682], ["In", 0.75, 0.5, 0.1682], ["P", 0.125, 0.125, 0.1261], ["P", 0.375, 0.375, 0.1261], ["P", 0.125, 0.625, 0.1261], ["P", 0.375, 0.875, 0.1261], ["P", 0.625, 0.125, 0.1261], ["P", 0.875, 0.375, 0.1261], ["P", 0.625, 0.625, 0.1261], ["P", 0.875, 0.875, 0.1261], ["In", 0.9999, 0.9991, 0.0826], ["In", 0.2493, 0.2518, 0.0823], ["In", 0.0039, 0.4994, 0.0848], ["In", 0.2524, 0.7468, 0.0837], ["In", 0.4954, 0.0056, 0.0847], ["In", 0.7588, 0.2396, 0.0864], ["In", 0.4985, 0.5, 0.0839], ["In", 0.752, 0.7514, 0.0841], ["P", 0.126, 0.3812, 0.0395], ["P", 0.3776, 0.1293, 0.0384], ["P", 0.1304, 0.8755, 0.041], ["P", 0.375, 0.6215, 0.0402], ["P", 0.6306, 0.3649, 0.0492], ["P", 0.8725, 0.1216, 0.0387], ["P", 0.6278, 0.8845, 0.0446], ["P", 0.888, 0.6325, 0.0427], ["In", 0.9711, 0.2809, 0.0024], ["In", 0.2699, 0.983, 0.9987], ["In", 0.0371, 0.7254, 0.9997], ["In", 0.2486, 0.5059, 0.9939], ["In", 0.536, 0.2338, 0.0021], ["In", 0.7256, 0.0139, 0.9966], ["In", 0.4941, 0.7707, 0.0059], ["In", 0.7576, 0.4943, 0.012], ["O", 0.8368, 0.2123, 0.6076], ["O", 0.7422, 0.2309, 0.8862], ["O", 0.2938, 0.8838, 0.6748], ["O", 0.7748, 0.848, 0.683], ["O", 0.9854, 0.3936, 0.6296], ["O", 0.1398, 0.0663, 0.7378], ["Ca", 0.793, 0.3924, 0.6318], ["Ca", 0.4728, 0.6749, 0.7335], ["Ca", 0.8672, 0.9787, 0.6533], ["Ca", 0.1848, 0.9783, 0.4901], ["O", 0.7682, 0.4448, 0.5647], ["N", 0.2331, 0.6641, 0.555], ["O", 0.1131, 0.1036, 0.4428], ["Ca", 0.7441, 0.4921, 0.4832], ["Ca", 0.4092, 0.0659, 0.821], ["O", 0.2993, 0.5535, 0.8415], ["Ca", 0.0915, 0.695, 0.9061], ["O", 0.0553, 0.5321, 0.7039], ["Si", 0.6864, 0.5043, 0.6969], ["Ca", 0.964, 0.5528, 0.8259], ["Ca", 0.867, 0.9984, 0.7579], ["Si", 0.2858, 0.324, 0.4996], ["Ca", 0.9133, 0.7329, 0.7071], ["O", 0.7279, 0.3728, 0.7011], ["Ca", 0.1522, 0.8921, 0.6273], ["O", 0.4089, 0.3091, 0.5213], ["N", 0.695, 0.5928, 0.9167], ["Ca", 0.2018, 0.6926, 0.6844], ["O", 0.4191, 0.2293, 0.5959], ["O", 0.233, 0.8013, 0.8876], ["O", 0.9358, 0.0853, 0.7037], ["O", 0.0309, 0.269, 0.7408], ["O", 0.0826, 0.11, 0.8907], ["Ca", 0.9961, 0.5902, 0.6389], ["O", 0.0539, 0.732, 0.8261], ["Ca", 0.1488, 0.3943, 0.668], ["Ca", 0.2868, 0.2453, 0.9062], ["N", 0.5116, 0.7856, 0.68], ["O", 0.2022, 0.2816, 0.6033], ["Si", 0.709, 0.1639, 0.6077], ["O", 0.8001, 0.0093, 0.8201], ["N", 0.4602, 0.5576, 0.9334], ["Ca", 0.5178, 0.3133, 0.4664], ["O", 0.1265, 0.4579, 0.8052], ["Si", 0.2801, 0.6147, 0.5976], ["O", 0.5064, 0.7374, 0.8708], ["Ca", 0.3444, 0.8286, 0.5659], ["O", 0.982, 0.7981, 0.9483], ["O", 0.5316, 0.9153, 0.4696], ["O", 0.1168, 0.6154, 0.4461], ["O", 0.1442, 0.6233, 0.9669], ["O", 0.4416, 0.9046, 0.6148], ["Ca", 0.5228, 0.3626, 0.5732], ["Ca", 0.5664, 0.1668, 0.8948], ["Si", 0.0493, 0.1571, 0.7145], ["N", 0.9894, 0.9414, 0.5175], ["Si", 0.1323, 0.0321, 0.7842], ["O", 0.8871, 0.9051, 0.8903], ["O", 0.7958, 0.6712, 0.8508], ["O", 0.9685, 0.0247, 0.95], ["Ca", 0.3857, 0.572, 0.5217], ["Ca", 0.7009, 0.5984, 0.7906], ["O", 0.6598, 0.983, 0.7644], ["O", 0.6587, 0.4959, 0.8453], ["O", 0.1969, 0.0605, 0.9502], ["O", 0.8323, 0.6471, 0.5995], ["O", 0.6958, 0.0478, 0.6317], ["N", 0.3284, 0.7196, 0.627], ["O", 0.3204, 0.3183, 0.4542], ["O", 0.7032, 0.3064, 0.4902], ["O", 0.5337, 0.5048, 0.4795], ["Ca", 0.6869, 0.7969, 0.9013], ["Ca", 0.6383, 0.0616, 0.506], ["O", 0.3243, 0.3825, 0.9578], ["O", 0.0486, 0.2365, 0.9502], ["Ca", 0.0242, 0.2155, 0.4856], ["O", 0.6316, 0.266, 0.6263], ["O", 0.62, 0.1205, 0.9673], ["O", 0.3519, 0.321, 0.6619], ["O", 0.4454, 0.3548, 0.8944], ["Si", 0.8377, 0.5653, 0.5612], ["Si", 0.6671, 0.9979, 0.8101], ["O", 0.2971, 0.1041, 0.6338], ["Si", 0.3143, 0.2399, 0.6263], ["O", 0.9714, 0.543, 0.5508], ["O", 0.6226, 0.5864, 0.9913], ["Ca", 0.4971, 0.0725, 0.6268], ["Ca", 0.5516, 0.279, 0.6842], ["O", 0.4072, 0.8755, 0.8203], ["Ca", 0.8182, 0.2561, 0.5407], ["O", 0.8014, 0.5761, 0.6846], ["Ca", 0.4043, 0.5228, 0.6549], ["O", 0.6663, 0.1539, 0.5631], ["Si", 0.0286, 0.0174, 0.5569], ["O", 0.0955, 0.5292, 0.8756], ["O", 0.783, 0.6445, 0.5269], ["Ca", 0.3824, 0.7502, 0.9224], ["Si", 0.9061, 0.9069, 0.9357], ["O", 0.5521, 0.3496, 0.9572], ["O", 0.6007, 0.5082, 0.66], ["O", 0.6259, 0.5596, 0.7336], ["O", 0.1577, 0.7074, 0.7593], ["Si", 0.588, 0.6134, 0.9473], ["N", 0.8802, 0.8994, 0.4464], ["O", 0.5282, 0.6971, 0.7972], ["Si", 0.4456, 0.4156, 0.9366], ["Ca", 0.8795, 0.833, 0.8315], ["Ca", 0.3022, 0.0661, 0.6949], ["O", 0.6833, 0.6563, 0.4456], ["N", 0.2964, 0.8395, 0.4648], ["O", 0.8533, 0.3862, 0.9767], ["Si", 0.403, 0.8213, 0.6508], ["Si", 0.0657, 0.785, 0.7818], ["O", 0.1989, 0.3427, 0.8625], ["O", 0.1533, 0.8975, 0.7914], ["O", 0.0019, 0.1538, 0.5518], ["Si", 0.7489, 0.56, 0.8745], ["Ca", 0.7795, 0.3387, 0.8319], ["Si", 0.4123, 0.8708, 0.49], ["Ca", 0.7332, 0.367, 0.9281], ["O", 0.2235, 0.4409, 0.5128], ["Si", 0.516, 0.7959, 0.829], ["O", 0.3991, 0.5263, 0.5862], ["Ca", 0.0248, 0.2102, 0.618], ["O", 0.0096, 0.0712, 0.7985], ["O", 0.9506, 0.2817, 0.8439], ["O", 0.0389, 0.7756, 0.6594], ["O", 0.6348, 0.8734, 0.8323], ["O", 0.8521, 0.4693, 0.8799], ["N", 0.9368, 0.8165, 0.7659], ["O", 0.5633, 0.7527, 0.9498], ["O", 0.1176, 0.1894, 0.6762], ["Ca", 0.6113, 0.9464, 0.7026], ["Ca", 0.9098, 0.4212, 0.7292], ["Ca", 0.3012, 0.1303, 0.5559], ["O", 0.3317, 0.5688, 0.712], ["Ca", 0.1097, 0.6096, 0.5096], ["O", 0.2052, 0.2146, 0.5085], ["Si", 0.8708, 0.9628, 0.4898], ["O", 0.8437, 0.104, 0.4865], ["Ca", 0.0927, 0.2606, 0.8073], ["Ca", 0.259, 0.7448, 0.8272], ["O", 0.2297, 0.103, 0.8057], ["Si", 0.0729, 0.1068, 0.9365], ["Ca", 0.2321, 0.9875, 0.8832], ["O", 0.3827, 0.1001, 0.8822], ["Ca", 0.6446, 0.7581, 0.498], ["O", 0.7618, 0.9089, 0.5149], ["Si", 0.1901, 0.4721, 0.8469], ["Ca", 0.0108, 0.3612, 0.8957], ["O", 0.7802, 0.9036, 0.9543], ["O", 0.6068, 0.139, 0.4474], ["O", 0.368, 0.8595, 0.9757], ["O", 0.461, 0.765, 0.5172], ["Ca", 0.1877, 0.5272, 0.7501], ["N", 0.1928, 0.5395, 0.627], ["O", 0.9221, 0.378, 0.4599], ["O", 0.3742, 0.9757, 0.5196], ["O", 0.8439, 0.4756, 0.7852], ["Ca", 0.6777, 0.7115, 0.6512], ["Ca", 0.8969, 0.11, 0.8634], ["O", 0.9693, 0.9645, 0.5962], ["Ca", 0.4787, 0.536, 0.8633], ["O", 0.1655, 0.9917, 0.5635], ["Ca", 0.8787, 0.812, 0.5587], ["Ca", 0.1266, 0.4362, 0.576], ["O", 0.4939, 0.1014, 0.6905], ["O", 0.5918, 0.0966, 0.8292]]}, "structure_after_r2scan": {"lattice_angstrom": [[11.81, 0.0, 0.0], [0.0, 11.81, 0.0], [0.0, 0.0, 35.111]], "sites_fractional": [["In", 0.9886, 0.9993, 0.4135], ["In", 0.2301, 0.2171, 0.4157], ["In", 0.0225, 0.5124, 0.4218], ["In", 0.2398, 0.7487, 0.4244], ["In", 0.5154, 0.0001, 0.4191], ["In", 0.745, 0.1977, 0.438], ["In", 0.5482, 0.5544, 0.4232], ["In", 0.7852, 0.7742, 0.4172], ["P", 0.1286, 0.373, 0.3789], ["P", 0.378, 0.1144, 0.3779], ["P", 0.1244, 0.8728, 0.3774], ["P", 0.382, 0.6334, 0.3829], ["P", 0.6314, 0.3762, 0.3862], ["P", 0.863, 0.1378, 0.3794], ["P", 0.6331, 0.8744, 0.3765], ["P", 0.8854, 0.6225, 0.3782], ["In", 0.9987, 0.2545, 0.3368], ["In", 0.2484, 0.9958, 0.3357], ["In", 0.0018, 0.7496, 0.3355], ["In", 0.2584, 0.5035, 0.3386], ["In", 0.5057, 0.2593, 0.3396], ["In", 0.7512, 0.004, 0.3356], ["In", 0.5003, 0.7516, 0.3365], ["In", 0.748, 0.4964, 0.339], ["P", 0.125, 0.125, 0.2943], ["P", 0.375, 0.375, 0.2943], ["P", 0.125, 0.625, 0.2943], ["P", 0.375, 0.875, 0.2943], ["P", 0.625, 0.125, 0.2943], ["P", 0.875, 0.375, 0.2943], ["P", 0.625, 0.625, 0.2943], ["P", 0.875, 0.875, 0.2943], ["In", 0.0, 0.0, 0.2523], ["In", 0.25, 0.25, 0.2523], ["In", 0.0, 0.5, 0.2523], ["In", 0.25, 0.75, 0.2523], ["In", 0.5, 0.0, 0.2523], ["In", 0.75, 0.25, 0.2523], ["In", 0.5, 0.5, 0.2523], ["In", 0.75, 0.75, 0.2523], ["P", 0.125, 0.375, 0.2102], ["P", 0.375, 0.125, 0.2102], ["P", 0.125, 0.875, 0.2102], ["P", 0.375, 0.625, 0.2102], ["P", 0.625, 0.375, 0.2102], ["P", 0.875, 0.125, 0.2102], ["P", 0.625, 0.875, 0.2102], ["P", 0.875, 0.625, 0.2102], ["In", 0.0, 0.25, 0.1682], ["In", 0.25, 0.0, 0.1682], ["In", 0.0, 0.75, 0.1682], ["In", 0.25, 0.5, 0.1682], ["In", 0.5, 0.25, 0.1682], ["In", 0.75, 0.0, 0.1682], ["In", 0.5, 0.75, 0.1682], ["In", 0.75, 0.5, 0.1682], ["P", 0.125, 0.125, 0.1261], ["P", 0.375, 0.375, 0.1261], ["P", 0.125, 0.625, 0.1261], ["P", 0.375, 0.875, 0.1261], ["P", 0.625, 0.125, 0.1261], ["P", 0.875, 0.375, 0.1261], ["P", 0.625, 0.625, 0.1261], ["P", 0.875, 0.875, 0.1261], ["In", 0.9974, 0.0008, 0.0829], ["In", 0.2464, 0.2546, 0.0819], ["In", 0.0048, 0.499, 0.0833], ["In", 0.2553, 0.7424, 0.0846], ["In", 0.4974, 0.004, 0.0847], ["In", 0.7577, 0.2407, 0.0852], ["In", 0.5001, 0.5001, 0.0832], ["In", 0.7525, 0.7499, 0.0828], ["P", 0.1291, 0.3845, 0.0365], ["P", 0.3774, 0.1299, 0.0398], ["P", 0.1255, 0.8667, 0.0444], ["P", 0.3775, 0.6238, 0.0389], ["P", 0.6298, 0.3651, 0.0468], ["P", 0.874, 0.1224, 0.0368], ["P", 0.6231, 0.8809, 0.0424], ["P", 0.8918, 0.6337, 0.0402], ["In", 0.9708, 0.2844, 0.9995], ["In", 0.2584, 0.9836, 0.0056], ["In", 0.0514, 0.7215, 0.9969], ["In", 0.2646, 0.5038, 0.989], ["In", 0.5333, 0.2292, 0.0009], ["In", 0.7263, 0.0107, 0.9956], ["In", 0.4771, 0.7844, 0.0015], ["In", 0.7592, 0.4956, 0.0099], ["O", 0.8088, 0.2217, 0.6021], ["O", 0.7333, 0.229, 0.8856], ["O", 0.277, 0.873, 0.6755], ["O", 0.7669, 0.8603, 0.6798], ["O", 0.9647, 0.4032, 0.6287], ["O", 0.1035, 0.0618, 0.7312], ["Ca", 0.7706, 0.4052, 0.6273], ["Ca", 0.453, 0.6873, 0.7309], ["Ca", 0.8506, 0.0029, 0.6529], ["Ca", 0.172, 0.995, 0.4894], ["O", 0.7798, 0.4425, 0.5552], ["N", 0.2288, 0.6382, 0.5533], ["O", 0.0985, 0.12, 0.4427], ["Ca", 0.7708, 0.4953, 0.4839], ["Ca", 0.3811, 0.0616, 0.8235], ["O", 0.2814, 0.5672, 0.8444], ["Ca", 0.0486, 0.73, 0.8927], ["O", 0.0319, 0.5521, 0.7003], ["Si", 0.6592, 0.5088, 0.6963], ["Ca", 0.9417, 0.5609, 0.8219], ["Ca", 0.8532, 0.0106, 0.7625], ["Si", 0.2846, 0.3056, 0.5002], ["Ca", 0.9043, 0.7466, 0.7051], ["O", 0.7167, 0.3823, 0.695], ["Ca", 0.1363, 0.9594, 0.6387], ["O", 0.4029, 0.312, 0.5241], ["N", 0.6545, 0.5824, 0.9095], ["Ca", 0.1859, 0.6973, 0.6759], ["O", 0.3939, 0.203, 0.6027], ["O", 0.2171, 0.8048, 0.8876], ["O", 0.8872, 0.1057, 0.71], ["O", 0.0311, 0.2829, 0.7285], ["O", 0.1053, 0.0974, 0.8928], ["Ca", 0.9903, 0.6026, 0.6321], ["O", 0.0292, 0.7514, 0.828], ["Ca", 0.1195, 0.3958, 0.6684], ["Ca", 0.2624, 0.2434, 0.9], ["N", 0.5015, 0.8095, 0.677], ["O", 0.1853, 0.2791, 0.6123], ["Si", 0.6814, 0.1718, 0.6046], ["O", 0.7842, 0.0192, 0.8256], ["N", 0.4326, 0.5404, 0.9387], ["Ca", 0.5221, 0.3179, 0.4706], ["O", 0.1114, 0.4747, 0.8036], ["Si", 0.2766, 0.6029, 0.5978], ["O", 0.4824, 0.7309, 0.8658], ["Ca", 0.3152, 0.816, 0.5648], ["O", 0.9834, 0.8078, 0.9509], ["O", 0.5322, 0.8948, 0.4682], ["O", 0.1299, 0.6292, 0.447], ["O", 0.1698, 0.6347, 0.9639], ["O", 0.3903, 0.9175, 0.6122], ["Ca", 0.4896, 0.3479, 0.5814], ["Ca", 0.5549, 0.1682, 0.8937], ["Si", 0.015, 0.1572, 0.7092], ["N", 0.975, 0.95, 0.5177], ["Si", 0.118, 0.0465, 0.7786], ["O", 0.8791, 0.8658, 0.8895], ["O", 0.7684, 0.6613, 0.8453], ["O", 0.941, 0.0295, 0.9392], ["Ca", 0.3856, 0.5594, 0.5234], ["Ca", 0.6768, 0.5759, 0.7825], ["O", 0.6542, 0.9835, 0.7684], ["O", 0.6367, 0.4825, 0.8391], ["O", 0.162, 0.0556, 0.9621], ["O", 0.8024, 0.6219, 0.6047], ["O", 0.6749, 0.0531, 0.6273], ["N", 0.3399, 0.7062, 0.6244], ["O", 0.3239, 0.3124, 0.4553], ["O", 0.7185, 0.3156, 0.4803], ["O", 0.5281, 0.508, 0.4796], ["Ca", 0.6576, 0.7872, 0.8991], ["Ca", 0.6072, 0.0385, 0.5108], ["O", 0.3096, 0.3584, 0.9555], ["O", 0.0299, 0.2357, 0.9452], ["Ca", 0.0414, 0.2581, 0.4878], ["O", 0.6089, 0.2702, 0.627], ["O", 0.6168, 0.1142, 0.9676], ["O", 0.3493, 0.3241, 0.6648], ["O", 0.4284, 0.3515, 0.8906], ["Si", 0.8339, 0.5682, 0.5628], ["Si", 0.6519, 0.0033, 0.8138], ["O", 0.276, 0.107, 0.6534], ["Si", 0.2962, 0.2313, 0.6349], ["O", 0.9725, 0.5709, 0.5599], ["O", 0.6213, 0.5736, 0.9866], ["Ca", 0.4804, 0.0577, 0.6365], ["Ca", 0.5408, 0.2766, 0.6887], ["O", 0.4003, 0.8749, 0.8138], ["Ca", 0.7987, 0.2481, 0.536], ["O", 0.7618, 0.6018, 0.7004], ["Ca", 0.3934, 0.5196, 0.6583], ["O", 0.6338, 0.1665, 0.5602], ["Si", 0.0181, 0.033, 0.5547], ["O", 0.0699, 0.5457, 0.8733], ["O", 0.7864, 0.6548, 0.5295], ["Ca", 0.3332, 0.7142, 0.9255], ["Si", 0.8926, 0.8981, 0.9338], ["O", 0.5387, 0.3316, 0.9526], ["O", 0.5951, 0.5261, 0.6554], ["O", 0.569, 0.5236, 0.7309], ["O", 0.1418, 0.7171, 0.7652], ["Si", 0.5639, 0.6004, 0.9458], ["N", 0.8737, 0.9016, 0.4467], ["O", 0.5337, 0.7067, 0.7914], ["Si", 0.4285, 0.3977, 0.9344], ["Ca", 0.8404, 0.8283, 0.8279], ["Ca", 0.3106, 0.0381, 0.71], ["O", 0.6874, 0.6508, 0.4459], ["N", 0.2935, 0.8618, 0.465], ["O", 0.8529, 0.3899, 0.9734], ["Si", 0.3859, 0.8227, 0.6483], ["Si", 0.0475, 0.8005, 0.7835], ["O", 0.1779, 0.3588, 0.8613], ["O", 0.1365, 0.9142, 0.7903], ["O", 0.9944, 0.1702, 0.5454], ["Si", 0.7206, 0.5514, 0.869], ["Ca", 0.77, 0.3304, 0.8308], ["Si", 0.4119, 0.866, 0.491], ["Ca", 0.7225, 0.3647, 0.9267], ["O", 0.1913, 0.4015, 0.5119], ["Si", 0.5065, 0.7949, 0.8254], ["O", 0.3859, 0.5063, 0.5878], ["Ca", 0.995, 0.2219, 0.6114], ["O", 0.0031, 0.0942, 0.7973], ["O", 0.9457, 0.2835, 0.8444], ["O", 0.0263, 0.7948, 0.654], ["O", 0.6214, 0.8765, 0.8355], ["O", 0.8278, 0.4673, 0.8772], ["N", 0.9204, 0.8273, 0.7656], ["O", 0.5329, 0.739, 0.9473], ["O", 0.0534, 0.154, 0.6653], ["Ca", 0.6129, 0.9473, 0.707], ["Ca", 0.8904, 0.4326, 0.7239], ["Ca", 0.3134, 0.1082, 0.5567], ["O", 0.3105, 0.5874, 0.7109], ["Ca", 0.0961, 0.5828, 0.5082], ["O", 0.2219, 0.1837, 0.5059], ["Si", 0.8546, 0.9624, 0.4905], ["O", 0.8121, 0.0974, 0.4869], ["Ca", 0.0806, 0.2785, 0.8028], ["Ca", 0.2466, 0.759, 0.8266], ["O", 0.2288, 0.1209, 0.7891], ["Si", 0.0595, 0.1034, 0.9359], ["Ca", 0.2591, 0.9709, 0.9103], ["O", 0.3725, 0.0967, 0.8855], ["Ca", 0.636, 0.742, 0.4996], ["O", 0.7508, 0.8999, 0.5155], ["Si", 0.1691, 0.489, 0.8463], ["Ca", 0.9933, 0.3767, 0.895], ["O", 0.7673, 0.8949, 0.9526], ["O", 0.5832, 0.1312, 0.4519], ["O", 0.3472, 0.8724, 0.9706], ["O", 0.447, 0.7529, 0.5164], ["Ca", 0.1653, 0.5454, 0.747], ["N", 0.1833, 0.5395, 0.6282], ["O", 0.9597, 0.4406, 0.4717], ["O", 0.3996, 0.9717, 0.5221], ["O", 0.8308, 0.4644, 0.783], ["Ca", 0.6664, 0.7191, 0.6513], ["Ca", 0.9056, 0.1117, 0.8633], ["O", 0.9579, 0.9975, 0.5953], ["Ca", 0.462, 0.5305, 0.8621], ["O", 0.1547, 0.0035, 0.5609], ["Ca", 0.8793, 0.8189, 0.5588], ["Ca", 0.1231, 0.4339, 0.5785], ["O", 0.4914, 0.0986, 0.6988], ["O", 0.567, 0.0977, 0.8301]]}, "definitions": "The barrier for holes is the channel's valence edge less the insulator's, and that for electrons is the insulator's conduction edge less the channel's. By our own rule, the glass's valence edge passes over one filled level for every 20 anions, which in oxides usually puts it 0.2 to 0.7 eV under the highest, and with nitrogen can put it further. Its conduction edge passes over up to as many empty levels that are spread over fewer than ten atoms.", "run_times": ["r²SCAN and HSE06 on the channel's crystal in our DFT code (8 atoms): 28 s on 16 vCPUs (AMD EPYC).", "melt, quench and vibrations of the glass with PET-MAD, 6 runs (112 atoms): 1,668 to 2,996 s each on 4 vCPUs (AMD EPYC, Intel Xeon).", "r²SCAN relaxation of the glass in our DFT code, 6 runs (112 atoms): 234 to 1,024 s each on 16 vCPUs (AMD EPYC, Intel Xeon).", "levels of the glass in our DFT code, once with HSE06 and twice with dielectric-dependent PBE0, 6 runs (112 atoms): 234 to 1,181 s each on 16 vCPUs (AMD EPYC, Intel Xeon).", "melt and quench of the insulator on the channel with PET-MAD, 10 runs (256 atoms): 764 to 1,571 s each on 16 vCPUs (AMD EPYC, Intel Xeon).", "r²SCAN relaxation of the stack in our DFT code, 10 runs (256 atoms): 234 to 544 s each on 16 vCPUs (AMD EPYC, Intel Xeon)."]}